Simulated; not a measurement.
{"step": "H2* → 2 H*", "covered_by": "O*, 24 in the cell, or 22.3 a nm²", "face": "RuAl(100)", "about": "Part of a network of reactions for the thermal atomic layer deposition of RuAl on itself. The slab was cut from the crystal at rev-vdW-DF2's lattice (a = 2.993 Å), and is 8.8 Å thick, with its lowest 57% of atoms held and Al outermost. In rev-vdW-DF2 it had the lowest surface energy of 8 endings of 5 low-index faces that aren't polar, each in its smallest cell, at chemical potentials midway between those of the film's equilibria with its two neighbouring solids. In rev-vdW-DF2's tests of this slab with Cl, CO and an adatom, a finer k-mesh than the energies' moved an energy of adsorption by up to 0.02 eV (0.9%), a wider cell (where the site was the same) by 0.02 eV (0.9%), and more held layers by 0.02 eV (1.2%), where the percentages are of those energies' mean size.", "method": "Plane-wave PAW DFT in our DFT code. rev-vdW-DF2 made the structures and vibrations, from starts that learned potentials proposed, and r²SCAN+rVV10, optB88-vdW and RPBE are single points on those structures. optB88-vdW is close kin to rev-vdW-DF2, so their agreement shows little. RPBE has no dispersion, so it binds large fragments too weakly, to the slab and to each other. A star marks what is adsorbed. Energies are electronic, with no zero-point energy unless they say so. PET-MAD ran with D3 dispersion. The slab is Al48Ru36, with its lowest 48 atoms held, in a cell of 1.07 nm² by 27.5 Å, with a dipole correction. Its k-mesh is 2×2 shifted for structures and 3×3 for energies, which are extrapolated from a Gaussian smearing of 0.2 eV. Each energy had a search for lower electronic states. rev-vdW-DF2's also tested for a magnet, and the other methods have spin only where it found one. In a bond or a structure the slab's atoms are marked (s) and the layer's (l), and z is from the slab's highest atom under the layer alone. Atoms count as bonded within 1.22 times the sum of their covalent radii plus 0.1 Å, and hollows of different stacking aren't told apart. Wavenumbers are with the slab held still, so by the reduced mass the stretch of a bond to one of its atoms is too low, by up to about half where that atom is much the lighter. The layer is held still too, so the stretch of a heavy atom's bond to one of its light atoms can be several times too low. The layer's copies are spectators, and whatever the equation names is added to them. Every structure has that same count, which stay whole on the slab but are arranged anew, and its energy is taken against the layer alone, as its own search arranged it, which needn't be the lowest way. What is added can squeeze the spectators into the rest of a small cell, which can cost more than on a wide face at this coverage. Only a metal atom that is added, bare or in a complex, may bond to spectators, and not if one of its ligands is their like. Any other bond to one counts as another species, and so as another step. Whether such a layer would form, or last at a process's temperature, isn't tested here. Each reactant and product is at its lowest found, in a cell of its own with the whole layer. But H2* was sought by landing the free molecule, so a lower form may lie behind a barrier. A path may pass through such a form, and the values still count from the given one.", "the_layer_alone_in_rev-vdW-DF2": {"copies_by_their_bonds": {"O to 2 Al and 2 Ru": 12, "O to 2 Al": 12}, "copies_under_a_slab_atom": 12, "it_rebuilds_the_face": "It moves atoms of the slab by up to about 1.3 Å."}, "search": "The learned potential PET-MAD began 36 scans and 80 guesses with the bonds half made, tried tops in 64 further arrangements of the spectators, and refined the lowest.", "known_errors": ["Against 15 barriers of small molecules on Ru, Rh, Ir and NiAl, derived from measurements (three are those of functionals that match molecular beams, one of them RPBE), the mean absolute error was 0.41 eV (46% of the mean size) in rev-vdW-DF2, 0.50 (55%) in r²SCAN+rVV10, 0.35 (39%) in optB88-vdW and 0.16 (18%) in RPBE. On average rev-vdW-DF2 put the 7 from the gas 0.56 eV (77%) too low, the 5 splittings on the surface 0.29 eV (31%) too low and the 3 recombinations 0.28 eV (22%) too high. In rev-vdW-DF2, 29 differences between them of over 0.2 eV (0.87 on average) were 58% off, and 86% had the right sign. So rev-vdW-DF2 missed our pass mark (0.2 eV and 25%, with differences under 50% off and 85% right in sign). RPBE met it. Trends between faces are barely tested. No measured case had a halogen, a precursor or a large ligand, or was on Mo or a silicide.", "That check is of clean faces. Among spectators only two values were checked, water's binding among O on Ru and CO's barrier to burning among O on Rh (with 0.44 of a layer, against the measured 0.5), and the mean absolute error was 0.18 eV (20% of the mean size) in rev-vdW-DF2, 0.33 (37%) in r²SCAN+rVV10, 0.18 (21%) in optB88-vdW and 0.27 (30%) in RPBE. These are too few for a pass.", "A lower arrangement may exist. A fragment that is no step's reactant has seldom had such a start.", "Of 161 random states and tops on covered faces, a search twice as long from another seed found one lower by over 0.1 eV for 29 (18%), by 1.12 eV at most, and only a higher one for 25. It found one for 1 of the 2 that had none.", "In 14 random cases with no spin in the narrower cells, VASP's r²SCAN+rVV10 gave the saddles' heights over their two ends within 0.008 eV of this program's on average (1.0% of their mean size), and 0.04 eV at worst."], "outcome": "Its barrier is unknown, which doesn't show that the step is slow. The search with the potential found no path from these reactants to these products. That may mean that the layer leaves it no room or reacts with it, or only that the search failed.", "reaction_energy_eV": {"covered": {"rev-vdW-DF2": 0.02, "r²SCAN+rVV10": -0.23, "optB88-vdW": 0.16, "RPBE": 0.35, "range": "0.58 eV, 305% of their mean size (0.39 eV without RPBE)", "signs": "differ"}, "clean": {"rev-vdW-DF2": -0.34, "r²SCAN+rVV10": -0.15, "optB88-vdW": -0.44, "RPBE": -0.33}}, "notes_on_the_results": {"doubts": ["H2*, with the layer, moves an atom of the slab by about 1.31 Å, so it doesn't simply lie on the face as that was cut.", "H*, with the layer, moves an atom of the slab by about 1.33 Å, so it doesn't simply lie on the face as that was cut."]}, "run_times": ["a search for a fragment's layers with the learned potential PET-MAD (109 atoms): 3,048 s on 16 vCPUs (AMD EPYC).", "anneals by molecular dynamics, and relaxations with a learned potential, and not DFT (108 atoms): 120 s on one shared H100.", "relaxations with a learned potential, and not DFT (108 atoms): 1 s on one shared H100.", "rev-vdW-DF2 relaxation of a slab in our DFT code (108 atoms): 32 s on 16 vCPUs (AMD EPYC).", "rev-vdW-DF2 single point on a slab in our DFT code, with a search for lower electronic states (108 atoms): 295 s on 16 vCPUs (AMD EPYC).", "a search for a fragment's poses with the learned potential PET-MAD (86 atoms): 145 s on 16 vCPUs (AMD EPYC).", "a search for a step's saddles with the learned potential PET-MAD, 2 runs (86 to 110 atoms): 714 to 3,836 s each on 16 vCPUs (AMD EPYC, Intel Xeon).", "a search for a fragment's poses among spectators with the learned potential PET-MAD (110 atoms): 957 s on 16 vCPUs (Intel Xeon)."]}